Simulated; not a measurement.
{"formula": "Ba3CaGa3", "space_group": "P6_3/mmc", "property": "relaxed structure and formation energy", "method": {"name": "r²SCAN", "program": "dft", "known_error": "On alloys and other crystals with few anions or none in our tests, it missed measured formation enthalpies by 0.05 eV per atom and volumes by 1.5% on average. Its competing phases and elements may have used any of our builds. Put on one zero, their energies agreed within 0.13 meV per atom in nine of ten, but about one magnetic run in fifty ended in another state."}, "notes": ["A learned potential took the relaxation's first steps, and DFT finished it. No distortion of lower symmetry was looked for, except any that an order of spins or orbitals brings, so the crystal may be unstable against one.", "The hull is built from a list of measured and predicted phases of these elements, in the same method. Most of those were relaxed by a learned potential and then loosely by DFT, which in a few left the potential's cell as it was.", "The states at the Fermi level are averaged over about 0.1 eV.", "A label such as Ba1 counts that element's sites, in the structure's order.", "The formation energy is relative to bcc Ba, fcc Ca and α-Ga.", "Our list of phases has no other structure of this formula, so none was compared."], "values": {"formation_energy_eV_per_atom": -0.411, "energy_above_hull_meV_per_atom": 34, "cohesive_energy_eV_per_atom": 2.8, "band_gap_eV": 0.0, "states_at_fermi_level_per_eV_per_atom": 0.61, "unenhanced_sommerfeld_coefficient_mJ_per_K2_per_mol_of_atoms": 1.44, "density_g_per_cm3": 4.63, "volume_Å3_per_atom": 33.84, "magnetic_order": "none", "dimensions_of_bonding": 3, "is_polar": false, "nearest_neighbours_Å": {"Ga–Ga": 2.49, "Ba–Ga": 3.34, "Ca–Ga": 3.7}, "neighbours": {"Ba1": "3 Ga at 3.34 Å, 6 Ba at 4.04 Å and 2 Ca at 4.09 Å", "Ba2": "7 Ga (3 at 3.35, 1 at 3.41 and 3 at 4.04 Å), 3 Ca at 3.80 Å and 3 Ba at 4.04 Å", "Ca": "6 Ga at 3.70 Å and 8 Ba (6 at 3.80 and 2 at 4.09 Å)", "Ga1": "2 Ga at 2.49 Å (180° apart) and 9 Ba (3 at 3.34 and 6 at 4.04 Å)", "Ga2": "1 Ga at 2.49 Å, 4 Ba (3 at 3.35 and 1 at 3.41 Å) and 3 Ca at 3.70 Å"}, "lowest_mixture_of_other_formulas": [{"formula": "Ba8Ga7", "space_group": "P2_13", "share_of_atoms": 0.798, "formation_energy_eV_per_atom": -0.468, "structure_is_from": "the Materials Project"}, {"formula": "Ca28Ga11", "space_group": "Imm2", "share_of_atoms": 0.199, "formation_energy_eV_per_atom": -0.362, "structure_is_from": "the Materials Project"}, {"formula": "Ba", "share_of_atoms": 0.003}], "energy_above_that_mixture_meV_per_atom": 34}, "structure": {"cell": {"a": 5.784, "c": 16.352}, "sites": [["Ba", "2b", 0, 0, 0.25], ["Ba", "4f", "1/3", "2/3", 0.611], ["Ca", "2a", 0, 0, 0], ["Ga", "2c", "1/3", "2/3", 0.25], ["Ga", "4f", "1/3", "2/3", 0.0978]], "relaxed_in": "r²SCAN", "before_relaxation": {"source": "a calculated one from the Alexandria database", "space_group": "P6_3/mmc", "cell": {"a": 5.811, "c": 16.464}, "sites": [["Ba", "2b", 0, 0, 0.25], ["Ba", "4f", "1/3", "2/3", 0.6118], ["Ca", "2a", 0, 0, 0], ["Ga", "2c", "1/3", "2/3", 0.25], ["Ga", "4f", "1/3", "2/3", 0.0953]]}}, "notes_on_the_results": {"notes": ["The relaxed crystal is itself among the listed phases, one from Alexandria.", "No moments survive from a start with parallel spins."]}, "run_times": {"relaxation_and_ground_state": ["The learned potential PET-MAD, first guess at the structure, which DFT may not use (14 atoms): 11 s on 4 vCPUs (Intel Xeon).", "r²SCAN single point, 4 runs (14 atoms): from 13 s (108 k-points, light settings) to 28 s (108 k-points, spin-polarised, light settings) on 4 vCPUs (AMD EPYC), summing to 93 s.", "r²SCAN relaxation (14 atoms, 147 k-points, 5 steps): 11 s on 16 vCPUs (AMD EPYC).", "r²SCAN single point with band energies (14 atoms, 147 k-points, bands at 57 k-points): 13 s on 16 vCPUs (AMD EPYC).", "Together these used 13 vCPU-minutes."]}}